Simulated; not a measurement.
{"formula": "Au4Zn", "space_group": "I4/m", "property": "Mössbauer parameters", "of": {"nucleus": "197Au"}, "method": {"name": "r²SCAN", "program": "dft", "known_error": "Those of linear gold(I) were 11 to 38% too small, and those of square-planar gold(III) up to 1.9 mm/s off, most of all where the measured one is near zero."}, "notes": ["Spin–orbit coupling is left out, which can move the gradients at and beside Au. In our tests it moved some heavy elements' by next to nothing, and Bi's in Bi₂Se₃ by over half."], "values": {"sites": {"Au": {"isomer_shift_mm_per_s": null, "quadrupole_splitting_mm_per_s": -0.54, "Vzz_1e21_V_per_m2": -4.8, "asymmetry": 0.61, "Vzz_axis": "at right angles to c"}}}, "structure": {"cell": {"a": 6.495, "c": 3.998}, "sites": [["Au", "8h", 0.2057, 0.4002, 0], ["Zn", "2a", 0, 0, 0]], "relaxed_in": "r²SCAN", "starting_structure": "a guess, made by putting other elements into a known structure and scaling its cell"}, "ground_state": {"method": "r²SCAN", "program": "dft", "energy_above_hull_meV_per_atom": 25, "magnetic_order": "none"}, "notes_on_the_results": {"notes": ["The parameters are for atoms at rest. Velocities are for the γ ray of 77.3 keV. The splitting has the sign of eQVzz, for the ground level's tabulated quadrupole moment Q of +547 mb (Stone, IAEA, INDC(NDS)-0833, 2021).", "At Au the isomer shift comes out as +0.04 mm/s.", "By Löwdin's projections in the DFT code, Au's d orbitals hold 9.78 electrons, and dxy + dx²−y² − (dxz + dyz)/2 − dz² is 0.00, with z along the axis of Vzz. These counts move charge from anions to cations, so they compare only between sites with like neighbours, and to about 0.03 electron. A positive imbalance makes Vzz more positive, but uneven p orbitals, which aren't counted, often outweigh it.", "The isomer shift is against a source in Pt, from the density at the nucleus by a straight line that is fitted to the measured shifts of 12 sites. It misses those by nearly a fifth of their range, so the shift isn't given as a value."]}, "run_times": {"this_property": ["r²SCAN single point with electric field gradients (5 atoms, 4,860 k-points): 50 s on 4 vCPUs (Intel Xeon).", "r²SCAN single point with electric field gradients on a coarser k-mesh as a check (5 atoms, 2,592 k-points): 17 s on 4 vCPUs (Intel Xeon).", "r²SCAN single point (5 atoms, 1,215 k-points): 14 s on 4 vCPUs (AMD EPYC).", "Together these used 5.4 vCPU-minutes."]}}